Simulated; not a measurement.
{"formula": "Ba6Ni5O15", "space_group": "R32", "property": "vacancy", "of": {"defect": "O vacancy", "charge": 0}, "method": {"name": "r²SCAN+U (U = 2.4 eV on Ni) supercell, relaxed in a fixed cell", "program": "dft"}, "notes": ["Only the neutral defect was calculated, though in a crystal with a gap a charged one may cost less.", "An element's sites are numbered in the order in which the structure lists them.", "The remaining notes are on the crystal's structure and ground state.", "In our tests on oxides of divalent Mn or Ni, the gap in r²SCAN with a U was mostly too narrow, by up to 1.8 eV.", "r²SCAN+U can choose the wrong magnetic order, or give one to a crystal that really has none."], "caution": "Some of these results are doubtful; see the notes after them.", "structure": {"cell": {"a": 9.937, "c": 12.726}, "sites": [["Ba", "9d", 0.6487, 0, 0], ["Ba", "9e", 0.3355, 0, 0.5], ["Ni", "3a", 0, 0, 0], ["Ni", "6c", 0, 0, 0.2099], ["Ni", "6c", 0, 0, 0.4049], ["O", "9e", 0.8564, 0, 0.5], ["O", "18f", 0.0076, 0.1499, 0.6865], ["O", "18f", 0.0141, 0.8596, 0.1239]], "relaxed_in": "r²SCAN+U (U = 2.4 eV on Ni)", "starting_structure": "a calculated one from the Materials Project"}, "values": {"formation_energy_with_its_atom_put_in_its_element_eV": null, "element_as": null, "change_of_net_moment_muB": null}, "ground_state": {"method": "r²SCAN+U", "program": "dft", "energy_above_hull_meV_per_atom": 0, "magnetic_order": "ferromagnetic", "kind_of_order_is_decided_in_this_method": false}, "notes_on_the_results": {"notes": ["Another defect let the crystal relax to a form that is 2 meV per atom lower, so the crystal is unstable at 0 K, and these numbers are for the undistorted form.", "Its energy isn't settled. It changes how the orbitals are filled over 5.1 Å away, so the supercell has left the crystal's state. In a supercell of 104 atoms that repeats every 12.2 Å, the calculation gave 0.85 eV for the vacancy on O3, against O₂'s fitted energy. The cell's net moment changed by −2.00 μB. A lone vacancy's energy in this crystal may be very different, so nothing here counts as a value. A learned potential (PET-OMat) gave DFT its first guess.", "The remaining notes are on the crystal's structure and ground state.", "The magnetic order is undecided, since the lowest states are too close to rank with confidence. The spins lie 7.1 Å or more apart and hardly couple, so they would be paramagnetic at all but the lowest temperatures."]}, "run_times": {"this_property": ["The learned potential PET-OMat, relaxations of a supercell with a vacancy (103 atoms, 3 defect positions): 53 s on 16 vCPUs (Intel Xeon).", "r²SCAN+U relaxation in a fixed cell, 5 runs (4 k-points, spin-polarised): from 3.0 min (104 atoms, 8 steps) to 9.4 min (103 atoms, 17 steps) on 16 vCPUs (AMD EPYC), summing to 36 min.", "r²SCAN+U single point (26 atoms, 16 k-points, spin-polarised): 27 s on 4 vCPUs (AMD EPYC).", "r²SCAN+U single point, 3 runs (spin-polarised): from 27 s (26 atoms, 108 k-points) to 8.1 min (103 atoms, 3×3×3 k-mesh) on 16 vCPUs (AMD EPYC), summing to 16 min.", "Together these used 14 vCPU-hours.", "Its runs, timed or not, include those on the perfect crystal, but not any shared ones behind its element's energy."]}}